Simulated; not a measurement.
{"formula": "Ba4SrCa8", "space_group": "R-3m", "property": "surface energy and work function", "of": {"face": "(1 0 -1 1)", "terminations": ["Ca, with Sr at 0.44 Å beneath it as cut", "Ba, with Ca at 0.44 Å, Ca at 0.86 Å, Ba at 1.30 Å, Ca at 1.73 Å, Ca at 2.17 Å, Ba at 2.60 Å, Ca at 3.04 Å and Ca at 3.46 Å beneath it as cut"]}, "method": {"name": "r²SCAN on a slab", "program": "dft", "known_error": "In our r²SCAN tests, work functions were 0.2 eV too low on average and up to 0.7 (37 faces of 16 crystals), and five elements' mean surface energies within 21% of measurement; compounds' are untested."}, "notes": ["The surface stress is rough: in our test on one face of a metal, it went from 0.8 to 1.9 N/m with the mesh and the thickness.", "The cut breaks 13.9 Ba–Ca (3.95 to 4.67 Å), 4.3 Ca–Ca (3.96 to 4.03 Å), 2.6 Ba–Sr (4.64 Å), 2.6 Sr–Ca (4.02 Å) and 1.7 Ba–Ba (4.02 Å) bonds per nm², for the two new faces together.", "The slab's two sides differ, so its energy and stress are their means, and any pair of numbers is in the order of the terminations.", "The slab is bare and stoichiometric. A learned potential (PET-OMat) chose its cut and starting positions, from which r²SCAN relaxed it, with its middle held. A reconstruction may have been missed, and no other thickness was tried."], "caution": "Some of these results are doubtful; see the notes after them.", "structure": {"cell": {"a": 6.541, "c": 52.419}, "sites": [["Ba", "6c", 0, 0, 0.1534], ["Ba", "6c", 0, 0, 0.3849], ["Sr", "3a", 0, 0, 0], ["Ca", "6c", 0, 0, 0.0781], ["Ca", "6c", 0, 0, 0.2322], ["Ca", "6c", 0, 0, 0.3068], ["Ca", "6c", 0, 0, 0.4611]], "relaxed_in": "r²SCAN", "starting_structure": "a calculated one from the Alexandria database", "slab": {"atoms": 26, "thickness_A": 11.3, "surface_cell": {"a": 6.54, "b": 17.88, "gamma": 100.5}}}, "values": {"mean_surface_energy_J_per_m2": 0.48, "work_function_eV": [2.53, 2.44], "mean_tensile_surface_stress_averaged_over_directions_N_per_m": 0.2, "outer_atoms_move_out_from_slab_middle_A": [{"Ca": -0.34}, {"Ba": 0.08}]}, "ground_state": {"method": "r²SCAN", "program": "dft", "energy_above_hull_meV_per_atom": 36, "magnetic_order": "none"}, "notes_on_the_results": {"notes": ["Another cut of this face gives 0.49 J/m², as the mean of its two sides.", "Another cut of this face, which the learned potential puts about as low or lower, wasn't calculated to the end or failed a check."]}, "run_times": {"this_property": ["The learned potential PET-OMat, first guess at the structure, which DFT may not use (13 atoms): 9 s on 4 vCPUs (Intel Xeon).", "The learned potential PET-OMat, screening and relaxations of candidate slabs, 3 runs (at most 112 atoms): from 33 s (1 face) to 4.0 min (17 faces) on 16 vCPUs, summing to 5.3 min.", "r²SCAN relaxation in a fixed cell, 5 runs (cell with vacuum): from 13 s (13 atoms, 36 k-points, 4 steps) to 6.5 min (52 atoms, 9 k-points, 8 steps) on 16 vCPUs (Intel Xeon), summing to 17 min.", "r²SCAN single point, 9 runs: from 11 s (13 atoms, 81 k-points, cell with vacuum) to 7.1 min (52 atoms, 20 k-points, cell with vacuum) on 16 vCPUs (Intel Xeon), summing to 21 min.", "Together these used 11 vCPU-hours.", "These runs were for 5 cuts of its faces together."]}}